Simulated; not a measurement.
{"formula": "Ni3Rh3S8", "space_group": "R-3m", "property": "Bader charges", "method": {"name": "r²SCAN, with Bader's analysis of the density", "program": "our DFT code", "known_error": "In our tests on over 100 crystals, our DFT code's and VASP's mean charges of an element differed by 0.01 e in the median, and by about 0.3 e at most, in perchlorates, where our DFT code's match a calculation with all the electrons."}, "notes": ["Sites are numbered by element in the order of the structure's list, and are given only where an element's atoms differ by 0.05 e or more.", "A Bader charge is not an oxidation state: in a salt it's usually smaller, and in an alloy it also counts how the atoms share the space.", "Our own script averages the atoms' charges, and gives any maximum of the density on a bond between two like atoms of a non-metal or metalloid to those atoms.", "Electrons between the atoms, as in an electride, count as an atom's unless the density has a maximum there.", "The remaining notes are on the crystal's structure and ground state.", "Without a U, r²SCAN can turn an insulating sulfide or selenide with moments into a metal, as r²SCAN did GaV₄S₈ in our tests, though most such metals had no gap in HSE06 either."], "caution": "The crystal's structure or ground state is in some doubt; see the notes after the results.", "structure": {"cell": {"a": 6.834, "c": 16.586}, "sites": [["Ni", "3a", 0, 0, 0], ["Ni", "6c", 0, 0, 0.3758], ["Rh", "9d", 0.5, 0, 0.5], ["S", "6c", 0, 0, 0.2438], ["S", "18h", 0.1579, 0.8421, 0.0837]], "relaxed_in": "r²SCAN", "starting_structure": "a calculated one from the Alexandria database"}, "values": {"mean_charges_e": {"Ni": 0.65, "Rh": 0.61, "S": -0.47}, "charges_of_unlike_sites_e": {"Ni1": 0.75, "Ni2": 0.59}, "mean_basin_volumes_Å3": {"Ni": 11.7, "Rh": 13.5, "S": 18.5}}, "ground_state": {"method": "r²SCAN", "program": "our DFT code", "energy_above_hull_meV_per_atom": 0, "magnetic_order": "antiferromagnetic"}, "notes_on_the_results": {"notes": ["The remaining notes are on the crystal's structure and ground state.", "DFT often gives a metal weak moments that the real one lacks, so this one's may not be real."]}, "run_times": {"this_property": ["Our DFT code, r²SCAN single point with Bader charges (28 atoms, 242 k-points, spin-polarised): 58 s on 16 vCPUs (AMD EPYC)."]}}